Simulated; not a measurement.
{"stack_from_the_bottom_up": "NiSi(010) | 4 atomic planes of Ru(0001) | NiSi(010)", "subject": "The electrical resistance and the adhesion of a thin crystalline layer between two conductors, as at the floor of a via in a chip's wiring.", "series": ["Conductors on both sides of 4 atomic planes of Ru(0001) (what changes is the conductor, and with it the match of the lattices)", "Liners between two crystals of NiSi(010) (what changes is the liner, which is one sheet, a film of about 1 nm, or a few such films)"], "method": {"structure": "Plane-wave PAW r²SCAN in our DFT code, at 0 K, with a smooth cutoff centred on 480 eV and no spin–orbit coupling. The slab has 224 atoms and 84 Å², with vacuum beyond it and a dipole correction. Its crystals share one plane lattice, at which each bulk was relaxed along the normal. Each lead's outer planes keep that bulk's spacing, and the upper ones move as one block. The rest was relaxed with 10 k-points in the plane and 0.2 eV of Gaussian smearing, without spin.", "search": "The learned potentials PET-MAD-XS and PET-MAD proposed forms, in 1,080 relaxations and short anneals. Those varied each crystal's translation and twin, and the number of each lead's atoms at its face (by whole formula units), which come from or go to its bulk. The first, independent searches ended 0.00 and 0.20 J/m² over PET-MAD's lowest, and others went on from their forms, so a lower one may well exist. r²SCAN relaxed 7 forms, and the lowest that kept both leads' crystals whole is given. The faces, their terminations and orientation, and the repeat were chosen, and not searched. The interfaces were kept sharp, so mixing and reaction weren't tried.", "resistance": "Landauer transmission at zero bias between two semi-infinite perfect crystals, from plane-wave PAW DFT in our DFT code, in r²SCAN, PBEsol and LAK (the meta-GGA of Lebeda, Aschebrock and Kümmel), all on one structure. The junction's potential comes from a slab of 368 atoms, with about 15 Å or more of each crystal, k-points that span 38 Å or more, a Gaussian smearing of 0.1 eV and no search for lower electronic states. Each crystal's potential comes from a bulk run of its own. The plane waves fade out smoothly around 480 eV in r²SCAN, 360 eV in PBEsol and 570 eV in LAK. The conductance per area, G, is averaged over the electrons' energies at 300 K, with the atoms at rest, and is summed over 58 inequivalent k-points in r²SCAN, on a fixed mesh of 14×8. With G₁ and G₂ the perfect crystals' ballistic conductances, the specific resistance is 1/G − (1/G₁ + 1/G₂)/2, a formula that takes the arriving electrons' directions to be randomised. 1 fΩ m² is 10⁻¹⁵ Ω m².", "adhesion": "The work of adhesion parts two materials. A bare lead is left with a perfect, pure face, for which any atoms come from or go to its bulk, and a film stays on its other side. The stack has the same layers from both ends, so only its upper side was parted. Each half keeps the stack's plane lattice, and was shaken and relaxed by r²SCAN, with no search for reconstructions. The energies are single points with 22 k-points and 0.15 eV of smearing, extrapolated to none, each with a search for lower electronic states, which tries other magnetic orders in r²SCAN only. PBEsol and RPBE use r²SCAN's structures, scaled evenly to their own mean volume of the two leads."}, "checks_and_errors": {"resistance": "This method missed its lab check. On sharp joins of 27 pairs of elemental metals, the main method differed from the resistances measured in cold, mostly sputtered multilayers by a factor of 1.8 on average, with 16 too high, and several off by over threefold. A magnet counted by a quarter of the sum of its two spins' resistances. Without the 4 pairs that mix most in those samples the mean factor was 1.6. Where two pairs' measurements differ by over 75%, it ordered them rightly 83% of the time. Through a layer of h-BN it was many orders of magnitude under the one measurement, whose transferred sheet may not have been in clean contact. We found no usable measurement for a conducting liner, a residue or a compound's join. As a second code, SIESTA with TBtrans repeated 88 of our smaller junctions in PBEsol, on the same structures and by the same formula. Of those, 53 had a liner or residue, and 81 were drawn at random. It gave no result on 2 more. It hadn't finished 2 more. Our DFT code's whole resistance differed from SIESTA's by a median 1.9%, and by at most 17%.", "adhesion": "Works of adhesion missed our lab check, on 12 similar pairs, nearly all with Cu. Clean cells at 0 K differed from the measurements, most of which were made hot, by 99% of their size on average (10 too high).", "our_tests_of_these_stacks": "In 12 stacks, longer leads with refined k-points moved the resistance by under 4%, but by 9% through graphene. In eight, denser k-points moved the work by under 1%. Relaxing 4 Å more of each lead moved the work by up to 3%, and the resistance by up to 4% in six joins and by 5, 9 and 21% through three crystalline films. In 11 such stacks drawn at random, a search of twice the effort from another seed found a form over 0.01 J/m² lower once, by 0.08 J/m². The match matters more: Mo(001) | TiN(001) | Mo(001) had about three times the resistance and twice the adhesion with Mo[100] along TiN[110], atom for atom, as with their cube axes aligned, at 8:9 cells. ", "limits": "The film has no vacancies or grain boundaries, and its atoms are at rest, so it lacks a real film's own resistivity, and its resistance needn't rise with its thickness. A real liner is often amorphous, off its formula or oxidised. A small repeat has no widely spaced misfit dislocations, and fixes the crystals' orientation and strain."}, "layers_in_r²SCAN": {"lower NiSi": {"crystal": "MnP type", "axes_of_its_indices_A": [5.1, 3.3, 5.6], "surface_cells": 3, "principal_strains_in_the_plane_percent": [0.9, -2.7], "strain_along_the_normal_percent": 1.3}, "Ru": {"crystal": "hcp", "surface_cells": 13, "principal_strains_in_the_plane_percent": [2.8, -0.9], "height_from_its_lowest_atom_to_its_highest_A": 6.59, "mean_and_largest_distance_of_an_atom_from_its_crystal's_site_A": [0.06, 0.13], "least_angle_between_its_closest_rows_and_those_of_the_crystal_below_deg": 3}, "upper NiSi": {"crystal": "MnP type", "axes_of_its_indices_A": [5.1, 3.3, 5.6], "surface_cells": 3, "principal_strains_in_the_plane_percent": [0.9, -2.7], "strain_along_the_normal_percent": 1.3, "least_angle_between_its_closest_rows_and_those_of_the_crystal_below_deg": 3}, "atoms_added_to_the_lower_and_the_upper_lead's_perfect_face": [2, 2]}, "resistance": {"by_method": {"r²SCAN": {"specific_resistance_fOhm_m2": 3.0, "conductance_per_fOhm_m2": 0.2075, "perfect_crystal's_ballistic_conductance_per_fOhm_m2": 0.549, "percent_of_channels_reflected": 62.2, "change_in_the_resistance_on_every_other_k_point_percent": 4.8}, "PBEsol": {"specific_resistance_fOhm_m2": 2.93, "conductance_per_fOhm_m2": 0.2119, "perfect_crystal's_ballistic_conductance_per_fOhm_m2": 0.559, "percent_of_channels_reflected": 62.1, "change_in_the_resistance_on_every_other_k_point_percent": 5.9}, "LAK": {"specific_resistance_fOhm_m2": 3.01, "conductance_per_fOhm_m2": 0.2061, "perfect_crystal's_ballistic_conductance_per_fOhm_m2": 0.543, "percent_of_channels_reflected": 62.1, "change_in_the_resistance_on_every_other_k_point_percent": 4.7}}, "range_across_methods_as_percent_of_their_mean": 2.7, "what_it_adds_to_a_via_of_10_by_10_nm_in_r²SCAN_ohm": 30.0}, "adhesion": {"Ru | upper NiSi": {"work_of_adhesion_J_m2": {"r²SCAN": 4.18, "PBEsol": 4.48, "RPBE": 3.48}, "work_functions_of_the_parted_faces_in_r²SCAN_eV": {"lower half": 4.95, "upper half": 4.88}}}, "with_copper_for_comparison": {"Cu(111) | 4 atomic planes of Ru(0001) | Cu(111)": {"specific_resistance_fOhm_m2": {"r²SCAN": 1.09, "PBEsol": 1.11, "LAK": 1.06}, "work_of_adhesion_J_m2": {"r²SCAN": 3.29, "PBEsol": 3.53, "RPBE": 2.54}}}, "bonds_and_charges_in_r²SCAN": {"lower NiSi | Ru": {"spacing_of_the_two_first_layers_A": 2.07, "their_ranges_of_heights_A": [0.39, 0.22], "pairs_of_the_two_materials": {"Si-Ru": {"shortest_A": 2.36, "within_3.07_A": {"per_nm2": 25.0, "mean_A": 2.55}}, "Ni-Ru": {"shortest_A": 2.46, "within_3.3_A": {"per_nm2": 25.0, "mean_A": 2.69}}}, "atoms_at_the_interface": {"lower NiSi": {"Ni": {"atoms": 7, "mean_bader_charge_e": -0.37}, "Si": {"atoms": 7, "mean_bader_charge_e": 0.57}}, "Ru": {"Ru": {"atoms": 13, "mean_bader_charge_e": -0.17}}}}, "Ru | upper NiSi": {"spacing_of_the_two_first_layers_A": 2.07, "their_ranges_of_heights_A": [0.22, 0.39], "pairs_of_the_two_materials": {"Ru-Si": {"shortest_A": 2.36, "within_3.07_A": {"per_nm2": 25.0, "mean_A": 2.55}}, "Ru-Ni": {"shortest_A": 2.46, "within_3.3_A": {"per_nm2": 25.0, "mean_A": 2.69}}}, "atoms_at_the_interface": {"Ru": {"Ru": {"atoms": 13, "mean_bader_charge_e": -0.17}}, "upper NiSi": {"Ni": {"atoms": 7, "mean_bader_charge_e": -0.37}, "Si": {"atoms": 7, "mean_bader_charge_e": 0.57}}}}, "the leads' deeper relaxed planes": {"lower NiSi": {"Ni": {"atoms": 18, "mean_bader_charge_e": -0.52}, "Si": {"atoms": 18, "mean_bader_charge_e": 0.54}}, "upper NiSi": {"Ni": {"atoms": 18, "mean_bader_charge_e": -0.52}, "Si": {"atoms": 18, "mean_bader_charge_e": 0.54}}}, "net_bader_charge_e_per_nm2": {"lower NiSi": 2.2, "Ru": -4.5, "upper NiSi": 2.2}}, "structure": {"about": "The relaxed slab. Its first 36 atoms and its next 36 are perfect crystal, which the lower and the upper lead continue.", "cell_A": [[7.3572, 0.0, 0.0], [-2.681, 11.4025, 0.0], [0.0, 0.0, 45.0]], "atoms_A": [["Si", 0.058, 7.103, 9.886], ["Si", 4.069, 10.903, 9.886], ["Si", 3.404, 3.302, 9.886], ["Si", 0.432, 3.948, 9.886], ["Si", 4.443, 7.748, 9.886], ["Si", 3.778, 0.147, 9.886], ["Ni", 4.44, 5.456, 9.886], ["Ni", 1.094, 9.257, 9.886], ["Ni", 0.429, 1.655, 9.886], ["Ni", 5.624, 3.083, 9.886], ["Ni", 2.278, 6.884, 9.886], ["Ni", -1.068, 10.684, 9.886], ["Si", 5.887, 4.648, 8.193], ["Si", 2.541, 8.449, 8.193], ["Si", 1.876, 0.847, 8.193], ["Si", 6.261, 1.493, 8.193], ["Si", 2.915, 5.294, 8.193], ["Si", -0.432, 9.095, 8.193], ["Ni", 0.694, 5.513, 8.193], ["Ni", 4.706, 9.314, 8.193], ["Ni", 4.04, 1.712, 8.193], ["Ni", 1.879, 3.139, 8.193], ["Ni", -1.467, 6.94, 8.193], ["Ni", 2.544, 10.741, 8.193], ["Si", 0.058, 7.103, 6.5], ["Si", 4.069, 10.903, 6.5], ["Si", 3.404, 3.302, 6.5], ["Si", 0.432, 3.948, 6.5], ["Si", 4.443, 7.748, 6.5], ["Si", 3.778, 0.147, 6.5], ["Ni", 4.44, 5.456, 6.5], ["Ni", 1.094, 9.257, 6.5], ["Ni", 0.429, 1.655, 6.5], ["Ni", 5.624, 3.083, 6.5], ["Ni", 2.278, 6.884, 6.5], ["Ni", -1.068, 10.684, 6.5], ["Ni", 1.367, 10.446, 34.185], ["Ni", 0.702, 2.844, 34.185], ["Ni", 4.713, 6.645, 34.185], ["Ni", 2.864, 1.417, 34.185], ["Ni", -0.482, 5.218, 34.185], ["Ni", 3.529, 9.019, 34.185], ["Si", -1.608, 8.8, 34.185], ["Si", 5.084, 1.198, 34.185], ["Si", 1.738, 4.999, 34.185], ["Si", 0.699, 0.552, 34.185], ["Si", 4.71, 4.353, 34.185], ["Si", 1.364, 8.154, 34.185], ["Ni", -2.245, 10.389, 35.878], ["Ni", 4.448, 2.788, 35.878], ["Ni", 1.102, 6.589, 35.878], ["Ni", 6.609, 1.36, 35.878], ["Ni", 3.263, 5.161, 35.878], ["Ni", -0.083, 8.962, 35.878], ["Si", -0.08, 11.254, 35.878], ["Si", -0.745, 3.653, 35.878], ["Si", 3.266, 7.454, 35.878], ["Si", 2.227, 3.007, 35.878], ["Si", -1.119, 6.808, 35.878], ["Si", 2.893, 10.609, 35.878], ["Ni", 1.367, 10.446, 37.571], ["Ni", 0.702, 2.844, 37.571], ["Ni", 4.713, 6.645, 37.571], ["Ni", 2.864, 1.417, 37.571], ["Ni", -0.482, 5.218, 37.571], ["Ni", 3.529, 9.019, 37.571], ["Si", -1.608, 8.8, 37.571], ["Si", 5.084, 1.198, 37.571], ["Si", 1.738, 4.999, 37.571], ["Si", 0.699, 0.552, 37.571], ["Si", 4.71, 4.353, 37.571], ["Si", 1.364, 8.154, 37.571], ["Ru", 4.331, 8.793, 18.904], ["Ru", -0.366, 9.722, 18.959], ["Ru", 2.197, 10.53, 18.807], ["Ru", 0.188, 0.031, 18.895], ["Ru", 2.765, 0.868, 18.961], ["Ru", 5.44, 1.774, 18.804], ["Ru", 0.73, 2.707, 18.885], ["Ru", 3.336, 3.552, 18.765], ["Ru", 5.891, 4.456, 18.908], ["Ru", 1.119, 5.349, 18.743], ["Ru", 3.775, 6.192, 18.924], ["Ru", -0.991, 7.055, 18.947], ["Ru", 1.698, 7.941, 18.899], ["Ru", 3.232, 7.683, 20.993], ["Ru", -1.483, 8.543, 21.039], ["Ru", 1.15, 9.407, 21.002], ["Ru", 3.756, 10.302, 21.007], ["Ru", -0.985, 11.154, 21.032], ["Ru", 4.371, 0.623, 20.97], ["Ru", 6.967, 1.529, 20.978], ["Ru", 2.25, 2.407, 20.969], ["Ru", 4.861, 3.261, 20.956], ["Ru", 0.106, 4.169, 20.965], ["Ru", 2.714, 5.033, 20.97], ["Ru", 5.353, 5.888, 21.006], ["Ru", 0.622, 6.779, 20.984], ["Ru", 4.294, 8.842, 23.115], ["Ru", -0.452, 9.695, 23.102], ["Ru", 2.188, 10.574, 23.093], ["Ru", 0.107, 0.077, 23.101], ["Ru", 2.783, 0.948, 23.039], ["Ru", 5.4, 1.8, 23.063], ["Ru", 0.647, 2.695, 23.069], ["Ru", 3.281, 3.559, 23.033], ["Ru", 5.923, 4.419, 23.077], ["Ru", 1.177, 5.324, 23.087], ["Ru", 3.801, 6.215, 23.065], ["Ru", -0.915, 7.07, 23.102], ["Ru", 1.692, 7.933, 23.107], ["Ru", 3.264, 7.647, 25.163], ["Ru", -1.537, 8.55, 25.306], ["Ru", 1.067, 9.395, 25.185], ["Ru", 3.715, 10.328, 25.266], ["Ru", -0.967, 11.234, 25.11], ["Ru", 4.291, 0.669, 25.176], ["Ru", 6.958, 1.572, 25.265], ["Ru", 2.163, 2.379, 25.111], ["Ru", 4.825, 3.308, 25.166], ["Ru", 0.099, 4.161, 25.171], ["Ru", 2.791, 5.047, 25.128], ["Ru", 5.379, 5.911, 25.146], ["Ru", 0.681, 6.752, 25.33], ["Ni", 1.158, 9.301, 16.676], ["Ni", 4.401, 5.166, 16.637], ["Ni", 2.334, 1.984, 16.81], ["Ni", 2.284, 6.634, 16.613], ["Ni", -0.238, 4.009, 16.747], ["Ni", -1.107, 11.022, 16.653], ["Si", 3.911, 10.22, 16.999], ["Si", 0.098, 6.764, 16.875], ["Si", 4.814, 2.929, 16.842], ["Si", 4.316, 7.482, 16.858], ["Si", 2.081, 4.254, 16.863], ["Si", 3.91, 0.215, 16.858], ["Ni", 4.676, 9.314, 14.981], ["Ni", 0.672, 5.535, 14.916], ["Ni", 4.072, 1.712, 14.971], ["Ni", -1.474, 6.949, 15.035], ["Ni", 1.811, 3.242, 14.796], ["Ni", 2.555, 10.713, 15.064], ["Si", 2.521, 8.374, 15.064], ["Si", 5.876, 4.636, 14.95], ["Si", 1.876, 0.942, 14.827], ["Si", 2.956, 5.282, 14.823], ["Si", 6.263, 1.437, 14.899], ["Si", -0.389, 9.286, 14.988], ["Ni", 1.104, 9.238, 13.294], ["Ni", 4.484, 5.472, 13.213], ["Ni", 0.407, 1.644, 13.203], ["Ni", 2.28, 6.896, 13.266], ["Ni", 5.626, 3.072, 13.242], ["Ni", -1.072, 10.681, 13.241], ["Si", 4.045, 10.865, 13.311], ["Si", 0.032, 7.12, 13.322], ["Si", 3.426, 3.295, 13.254], ["Si", 4.458, 7.759, 13.303], ["Si", 0.389, 3.96, 13.228], ["Si", 3.801, 0.135, 13.306], ["Ni", 4.7, 9.318, 11.584], ["Ni", 0.687, 5.533, 11.576], ["Ni", 4.034, 1.709, 11.568], ["Ni", -1.465, 6.962, 11.578], ["Ni", 1.88, 3.143, 11.568], ["Ni", 2.532, 10.736, 11.591], ["Si", 2.545, 8.449, 11.579], ["Si", 5.897, 4.659, 11.55], ["Si", 1.889, 0.843, 11.567], ["Si", 2.907, 5.297, 11.564], ["Si", 6.241, 1.463, 11.552], ["Si", -0.424, 9.087, 11.584], ["Si", -0.011, 1.508, 16.975], ["Ni", -1.207, 8.615, 16.932], ["Ni", 0.637, 2.805, 27.397], ["Ni", 4.752, 6.939, 27.433], ["Ni", -0.538, 10.117, 27.262], ["Ni", -0.493, 5.468, 27.459], ["Ni", 2.038, 8.102, 27.325], ["Ni", 2.905, 1.075, 27.418], ["Si", 5.241, 1.883, 27.073], ["Si", 1.686, 5.308, 27.196], ["Si", 4.342, 9.175, 27.229], ["Si", 4.832, 4.625, 27.21], ["Si", -0.28, 7.847, 27.209], ["Si", 0.569, 0.485, 27.214], ["Ni", 4.477, 2.785, 29.093], ["Ni", 1.124, 6.567, 29.148], ["Ni", -2.275, 10.39, 29.101], ["Ni", 3.268, 5.15, 29.034], ["Ni", -0.014, 8.859, 29.276], ["Ni", 6.599, 1.389, 29.007], ["Si", -0.728, 3.728, 29.009], ["Si", 3.277, 7.464, 29.121], ["Si", -0.08, 11.159, 29.245], ["Si", -1.161, 6.821, 29.248], ["Si", 2.89, 10.664, 29.172], ["Si", 2.186, 2.814, 29.084], ["Ni", 0.692, 2.864, 30.777], ["Ni", 4.669, 6.63, 30.858], ["Ni", 1.389, 10.457, 30.868], ["Ni", -0.485, 5.206, 30.805], ["Ni", 3.527, 9.028, 30.829], ["Ni", 2.868, 1.42, 30.832], ["Si", 5.109, 1.235, 30.76], ["Si", 1.763, 4.983, 30.748], ["Si", -1.631, 8.807, 30.817], ["Si", 4.694, 4.344, 30.767], ["Si", 1.407, 8.139, 30.842], ["Si", 0.676, 0.564, 30.765], ["Ni", 4.453, 2.784, 32.487], ["Ni", 1.109, 6.568, 32.495], ["Ni", -2.238, 10.392, 32.504], ["Ni", 3.261, 5.14, 32.493], ["Ni", -0.084, 8.958, 32.503], ["Ni", 6.621, 1.365, 32.48], ["Si", -0.749, 3.653, 32.492], ["Si", 3.256, 7.443, 32.521], ["Si", -0.093, 11.258, 32.505], ["Si", -1.111, 6.804, 32.507], ["Si", 2.912, 10.639, 32.519], ["Si", 2.22, 3.015, 32.487], ["Si", 1.808, 10.594, 27.096], ["Ni", 3.01, 3.476, 27.14]]}, "run_times": ["r²SCAN relaxation of a bulk crystal, in our DFT code (8 atoms): 23 s on 16 vCPUs (AMD EPYC).", "r²SCAN relaxation of a bulk crystal, in our DFT code (2 atoms): 8 s on 8 vCPUs (AMD EPYC).", "r²SCAN relaxation of the bulk crystals on their common plane lattice, in our DFT code (8 atoms): 128 s on 16 vCPUs (AMD EPYC).", "search for the stack's forms with the learned potentials PET-MAD-XS and PET-MAD, 4 runs (222 to 224 atoms): 1,180 to 5,593 s each on 16 vCPUs (AMD EPYC, Intel Xeon).", "r²SCAN relaxation of the stack, in our DFT code, 7 runs (220 to 228 atoms): 40 to 90 s each on one H200.", "r²SCAN single point of a strained bulk crystal, in our DFT code (8 atoms): 77 s on 16 vCPUs (AMD EPYC).", "r²SCAN single point, in our DFT code, 3 runs (84 to 224 atoms): 53 to 116 s each on one H200.", "r²SCAN relaxation of one of the parted halves, in our DFT code, 2 runs (84 to 138 atoms): 11 to 17 s each on one H200.", "PBEsol relaxation of a bulk crystal, in our DFT code (8 atoms): 32 s on 16 vCPUs (AMD EPYC).", "PBEsol single point, in our DFT code, 3 runs (84 to 224 atoms): 24 to 60 s each on one H200.", "RPBE relaxation of a bulk crystal, in our DFT code (8 atoms): 24 s on 16 vCPUs (AMD EPYC).", "RPBE single point, in our DFT code, 3 runs (84 to 224 atoms): 20 to 66 s each on one H200.", "PBEsol single point of a strained bulk crystal, in our DFT code (8 atoms): 54 s on 16 vCPUs (AMD EPYC).", "RPBE single point of a strained bulk crystal, in our DFT code (8 atoms): 66 s on 16 vCPUs (AMD EPYC).", "r²SCAN transmission in our DFT code (368 atoms): 134 s on one H200.", "PBEsol transmission in our DFT code (368 atoms): 98 s on one H200.", "LAK transmission in our DFT code (368 atoms): 224 s on one H200."]}